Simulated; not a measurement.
{"material": "amorphous SiO₂/largely crystalline HfO₂ with an oxide layer of 50% Rb and 50% Sr, at 10.9×10¹⁴ cations/cm²", "family": "thinner and thicker dipole layers between amorphous silica and largely crystalline hafnia", "design": {"dopant": "Rb", "codopant": "Sr", "share": 50, "cations": 12}, "added_cations_1e14_per_cm2": {"Rb": 5.44, "Sr": 5.44}, "method": "Learned potentials made this structure. NEP89 quenched the two films, and PET-MAD relaxed them, and then, with every mass set to 25 u, melted the middle of the stack at 5000 K, held it at 3200 K for 4.5 ps, cooled it to 1400 K in 9 ps and then to 100 K, and relaxed it. r²SCAN at 500 eV (PAW, Γ point, dipole correction) then relaxed it for up to 12 steps, towards 0.12 eV/Å. Atoms tagged 0 stayed where the potentials put them, and those tagged 2 moved as one body. The undoped stacks' and crystalline oxides' values were calculated beforehand in the DFT code, with the same PAW files. A threshold shift is the vacuum step of a blank, which is the same stack with a layer of HfO₂, less this stack's. The blank's layer has as many cations as this one. What HSE06 adds to the blank is taken from a blank with eight. No cell was tested for whether bonds still join the silica to the hafnia.", "check_against_measurements": "At this dose the method failed its check. With La, Al and Y, mean shifts from the blank were 0.37 V off, where predicting no shift gives 0.29, though the three came out in the measured order. From the stack with no layer, which wasn't the check's zero, they were 0.20 V off. The measured values were interpolated or scaled from other doses, and the other elements and quantities are unchecked at this one. No measured shift was compared for Rb. Measured with Sr alone, in other stacks: the most negative of five caps of unknown dose (Kirsch et al., Applied Physics Letters, 2008), whose shifts were 0.25 to 0.6 V in size (Sivasubramani et al., VLSI Symposium 2007).", "limits": "There is no silicon channel, gate metal or fixed charge, and the layer was put at the interface by hand. The potentials have no explicit long-range electrostatics. PET-MAD's energies favour large dipoles more than r²SCAN's do, so it probably exaggerates differences between layers. The slab's free faces can set its gap. The melt's height is fixed by an assumed volume for each oxide, which the added thickness mostly repeats.", "note": "This is one small glass. Its step scatters from glass to glass by 0.6 to 1.2 V, depending on the layer, so only the mean of many is a prediction. A state's shares are as the DFT code divides it among the atoms, and another division would give other shares.", "zero_of_the_shifts": "The blank only adds HfO₂ to HfO₂, which should shift nothing, yet its vacuum step lies 0.41 ± 0.05 V from that of the stack with no layer, for an unknown cause. So the zero of these shifts is unsure by about that much, and those from the blank were mostly more negative than the measured ones.", "threshold_shift_of_all_cells_V": {"mean": -2.36, "standard_error": 0.113, "cells": 120, "mean_from_the_stack_with_no_layer": -1.944}, "r2SCAN": {"vacuum_step_hafnia_less_silica_eV": 1.643, "slab_gap_eV": 1.225, "highest_filled_state_shares": {"O": 0.94, "Si": 0.0, "Hf": 0.0, "Rb": 0.01, "Sr": 0.05}, "lowest_empty_state_shares": {"O": 0.59, "Si": 0.38, "Hf": 0.0, "Rb": 0.01, "Sr": 0.01}, "threshold_shift_V": -3.168, "largest_force_left_eV_per_angstrom": 0.086, "dopants": {"Rb": {"effective_coordination_number": 4.42, "oxygen_bond_angstrom": 2.814, "share_of_its_oxygens_on_Si": 0.44, "share_of_its_oxygens_on_Hf": 0.48}, "Sr": {"effective_coordination_number": 5.1, "oxygen_bond_angstrom": 2.472, "share_of_its_oxygens_on_Si": 0.44, "share_of_its_oxygens_on_Hf": 0.48}}, "Si_O_Si_bridges": 42, "oxygens_on_one_Si": 9, "O_O_bonds": 1}, "structure_from_the_learned_potentials": {"cell_angstrom": [10.5, 10.5, 31.0], "elements": "O O Si Si O O O O O Si O O O Si Si Si O O Si O Si O O Si O Si O Si O O O O O O O Si Si O Si O Si Si Si O O O Si Si O Si O O O O Si O O Si O O O O O O Si O O O O O Si O Hf O O O O Hf Hf Hf O O O O O Hf O Hf O Hf O O O O Hf Hf O O Hf O O O Hf Hf Hf O O O O Hf O O Hf O O Hf Hf O O O O O O O O Hf O Hf O O O O Hf O O O Hf Hf O Hf O O Hf O Rb Rb Rb Rb O O O O Sr O Rb O O Sr Sr Sr Sr O O Rb Sr", "tags": "010111000101001111101011001110110110000000100001010000011011101101010011221212221111212121112222121211121222112221121122122111121112122122211212111111111111111111111", "positions_angstrom": [[4.548, 9.423, 6.411], [9.815, 3.411, 9.555], [1.286, 8.733, 9.02], [0.863, 2.871, 9.661], [5.117, 2.6, 15.237], [7.86, 5.471, 12.573], [8.358, 1.677, 8.581], [8.595, 7.397, 7.875], [8.01, 4.345, 7.686], [4.76, 5.492, 10.105], [7.079, 8.586, 5.922], [1.469, 2.411, 11.107], [4.397, 6.359, 8.798], [4.321, 5.8, 7.302], [5.034, 2.661, 13.656], [7.472, 6.445, 11.374], [1.288, 10.21, 13.034], [3.423, 2.725, 12.999], [8.522, 9.17, 11.501], [0.946, 1.65, 8.563], [9.348, 7.403, 9.299], [2.76, 8.645, 8.333], [5.894, 1.44, 9.817], [3.081, 2.085, 11.536], [8.089, 6.135, 5.695], [7.242, 4.876, 6.342], [9.58, 8.968, 12.684], [4.574, 2.473, 9.788], [7.72, 0.004, 11.333], [6.336, 0.711, 5.439], [5.74, 1.449, 12.871], [3.383, 5.558, 10.99], [6.229, 2.314, 7.479], [0.812, 5.541, 11.828], [6.728, 5.71, 15.028], [0.662, 1.818, 6.952], [0.393, 9.435, 6.345], [3.767, 2.085, 8.413], [6.037, 2.273, 5.881], [2.039, 2.406, 6.377], [8.977, 3.139, 8.15], [6.831, 1.205, 8.479], [2.254, 9.651, 11.871], [0.237, 0.528, 6.046], [6.647, 10.227, 7.858], [4.456, 2.57, 5.74], [3.451, 2.866, 6.996], [10.28, 10.074, 13.741], [1.895, 8.942, 5.904], [1.823, 5.298, 10.717], [9.952, 2.892, 6.868], [6.951, 3.549, 5.37], [3.434, 4.455, 7.278], [9.718, 8.455, 5.752], [8.378, 7.651, 6.287], [5.179, 3.987, 9.703], [1.695, 4.297, 9.448], [3.227, 8.516, 6.759], [3.347, 8.569, 12.216], [7.36, 8.007, 11.812], [3.197, 0.48, 11.489], [3.613, 6.975, 6.431], [5.719, 4.082, 13.106], [5.947, 6.173, 10.902], [6.135, 9.835, 6.361], [9.128, 8.802, 10.041], [0.512, 7.299, 9.197], [9.46, 0.948, 13.635], [0.296, 9.447, 7.958], [5.799, 5.492, 6.735], [7.086, 4.702, 13.864], [1.421, 9.396, 10.469], [1.477, 0.131, 24.101], [5.312, 8.886, 23.622], [9.343, 7.138, 21.315], [0.108, 0.135, 25.574], [1.317, 7.2, 22.017], [9.314, 1.881, 25.201], [1.476, 7.131, 24.1], [9.314, 8.88, 25.204], [9.303, 9.366, 19.542], [1.166, 0.153, 21.899], [6.203, 5.044, 19.606], [7.621, 0.128, 17.683], [5.357, 7.134, 25.58], [2.372, 5.57, 17.566], [8.169, 0.131, 25.629], [5.55, 5.4, 21.451], [2.589, 1.881, 23.817], [0.009, 5.556, 21.48], [3.572, 1.629, 20.616], [6.311, 1.868, 19.794], [0.109, 7.134, 25.574], [8.168, 3.632, 25.628], [4.061, 8.88, 25.205], [6.725, 7.132, 24.106], [3.572, 5.364, 16.106], [0.062, 5.387, 23.616], [2.33, 0.145, 19.984], [7.837, 1.882, 23.817], [4.106, 3.923, 21.427], [6.125, 0.166, 21.974], [7.582, 3.505, 19.696], [1.476, 3.632, 24.1], [5.462, 8.738, 21.451], [8.168, 7.13, 25.63], [5.357, 0.133, 25.578], [7.838, 5.382, 23.817], [0.061, 2.468, 16.04], [5.31, 2.002, 21.495], [7.839, 8.881, 23.818], [5.357, 3.633, 25.58], [4.061, 5.381, 25.206], [2.688, 3.753, 18.431], [1.019, 3.587, 21.946], [4.062, 1.88, 25.207], [7.757, 0.123, 19.571], [6.604, 7.098, 22.018], [0.062, 8.886, 23.617], [5.311, 5.386, 23.622], [3.681, 9.261, 20.646], [0.108, 3.633, 25.572], [2.916, 3.632, 25.628], [4.234, 6.89, 21.248], [1.091, 1.908, 19.934], [10.27, 1.66, 21.512], [6.663, 3.594, 21.925], [6.726, 0.13, 24.106], [6.468, 9.047, 19.823], [9.242, 4.554, 20.305], [7.852, 3.556, 17.778], [2.917, 0.131, 25.628], [2.553, 7.417, 20.338], [0.062, 1.886, 23.615], [2.59, 8.882, 23.814], [1.577, 5.468, 20.1], [9.313, 5.381, 25.202], [6.725, 3.632, 24.106], [5.31, 1.887, 23.622], [2.459, 3.448, 20.385], [1.184, 8.867, 19.943], [2.916, 7.131, 25.627], [10.177, 8.932, 21.379], [2.589, 5.382, 23.815], [2.686, 1.8, 16.224], [4.914, 9.237, 17.571], [3.981, 6.407, 13.75], [8.128, 6.978, 18.855], [2.479, 10.464, 18.105], [10.407, 1.434, 17.037], [10.373, 9.38, 15.166], [3.064, 7.205, 18.445], [0.232, 9.616, 17.532], [0.539, 5.679, 17.014], [9.671, 6.728, 14.744], [8.917, 1.926, 20.01], [9.063, 0.077, 21.802], [5.65, 4.414, 16.831], [8.227, 1.674, 15.926], [5.418, 9.889, 11.735], [7.989, 2.147, 12.147], [8.595, 6.273, 10.2], [8.076, 3.492, 14.181], [0.476, 3.486, 13.759], [10.353, 3.545, 18.159]]}, "structure_after_r2SCAN": {"cell_angstrom": [10.5, 10.5, 31.0], "elements": "O O Si Si O O O O O Si O O O Si Si Si O O Si O Si O O Si O Si O Si O O O O O O O Si Si O Si O Si Si Si O O O Si Si O Si O O O O Si O O Si O O O O O O Si O O O O O Si O Hf O O O O Hf Hf Hf O O O O O Hf O Hf O Hf O O O O Hf Hf O O Hf O O O Hf Hf Hf O O O O Hf O O Hf O O Hf Hf O O O O O O O O Hf O Hf O O O O Hf O O O Hf Hf O Hf O O Hf O Rb Rb Rb Rb O O O O Sr O Rb O O Sr Sr Sr Sr O O Rb Sr", "tags": "010111000101001111101011001110110110000000100001010000011011101101010011221212221111212121112222121211121222112221121122122111121112122122211212111111111111111111111", "positions_angstrom": [[4.548, 9.423, 6.411], [9.819, 3.422, 9.539], [1.286, 8.733, 9.02], [0.854, 2.858, 9.674], [4.984, 2.724, 15.223], [7.777, 5.552, 12.629], [8.358, 1.677, 8.581], [8.595, 7.397, 7.875], [8.01, 4.345, 7.686], [4.762, 5.506, 10.125], [7.079, 8.586, 5.922], [1.46, 2.359, 11.093], [4.397, 6.359, 8.798], [4.321, 5.8, 7.302], [4.97, 2.7, 13.643], [7.466, 6.499, 11.395], [1.374, 10.098, 13.064], [3.379, 2.726, 12.968], [8.532, 9.245, 11.47], [0.946, 1.65, 8.563], [9.35, 7.417, 9.313], [2.76, 8.645, 8.333], [5.877, 1.441, 9.804], [3.047, 2.041, 11.541], [8.089, 6.135, 5.695], [7.242, 4.876, 6.342], [9.586, 9.036, 12.647], [4.563, 2.47, 9.797], [7.712, 0.071, 11.278], [6.336, 0.711, 5.439], [5.724, 1.471, 12.924], [3.392, 5.542, 11.011], [6.229, 2.314, 7.479], [0.807, 5.469, 11.864], [6.439, 5.781, 14.981], [0.662, 1.818, 6.952], [0.393, 9.435, 6.345], [3.767, 2.085, 8.413], [6.037, 2.273, 5.881], [2.039, 2.406, 6.377], [8.977, 3.139, 8.15], [6.831, 1.205, 8.479], [2.288, 9.6, 11.847], [0.237, 0.528, 6.046], [6.647, 10.227, 7.858], [4.456, 2.57, 5.74], [3.451, 2.866, 6.996], [10.325, 10.127, 13.71], [1.895, 8.942, 5.904], [1.842, 5.224, 10.781], [9.952, 2.892, 6.868], [6.951, 3.549, 5.37], [3.434, 4.455, 7.278], [9.718, 8.455, 5.752], [8.378, 7.651, 6.287], [5.154, 3.99, 9.723], [1.708, 4.271, 9.474], [3.227, 8.516, 6.759], [3.397, 8.507, 12.092], [7.372, 8.071, 11.791], [3.222, 0.446, 11.479], [3.613, 6.975, 6.431], [5.627, 4.107, 13.021], [5.965, 6.219, 10.854], [6.135, 9.835, 6.361], [9.123, 8.836, 10.009], [0.512, 7.299, 9.197], [9.622, 1.042, 13.477], [0.296, 9.447, 7.958], [5.799, 5.492, 6.735], [6.921, 4.763, 13.871], [1.417, 9.414, 10.454], [1.034, 0.33, 24.109], [4.869, 9.085, 23.63], [8.947, 7.328, 21.305], [-0.334, 0.334, 25.582], [0.923, 7.384, 22.0], [8.871, 2.08, 25.21], [1.034, 7.331, 24.108], [8.871, 9.079, 25.212], [8.894, 9.555, 19.488], [0.735, 0.354, 21.918], [5.813, 5.209, 19.586], [7.034, 0.273, 17.651], [4.914, 7.334, 25.588], [1.959, 5.691, 17.581], [7.726, 0.33, 25.638], [5.148, 5.588, 21.443], [2.146, 2.08, 23.826], [-0.39, 5.744, 21.49], [3.169, 1.828, 20.681], [5.913, 2.058, 19.802], [-0.333, 7.333, 25.583], [7.726, 3.831, 25.637], [3.619, 9.079, 25.213], [6.283, 7.331, 24.114], [3.247, 5.478, 16.186], [-0.381, 5.586, 23.625], [1.941, 0.356, 20.041], [7.394, 2.081, 23.826], [3.712, 4.123, 21.451], [5.707, 0.354, 21.979], [7.201, 3.68, 19.724], [1.034, 3.831, 24.109], [5.039, 8.929, 21.46], [7.726, 7.33, 25.639], [4.915, 0.332, 25.587], [7.395, 5.582, 23.825], [-0.229, 2.371, 16.142], [4.923, 2.191, 21.513], [7.397, 9.08, 23.826], [4.915, 3.832, 25.588], [3.618, 5.58, 25.214], [2.349, 3.908, 18.476], [0.612, 3.797, 21.961], [3.619, 2.079, 25.215], [7.336, 0.299, 19.524], [6.164, 7.29, 22.024], [-0.38, 9.085, 23.626], [4.868, 5.585, 23.631], [3.24, 9.433, 20.702], [-0.334, 3.832, 25.581], [2.474, 3.831, 25.637], [3.872, 7.051, 21.023], [0.699, 2.108, 19.974], [9.853, 1.85, 21.532], [6.274, 3.788, 21.916], [6.284, 0.33, 24.115], [6.05, 9.24, 19.837], [8.855, 4.723, 20.322], [7.499, 3.699, 17.792], [2.474, 0.33, 25.637], [2.111, 7.616, 20.314], [-0.381, 2.085, 23.624], [2.148, 9.081, 23.822], [1.161, 5.647, 20.064], [8.87, 5.58, 25.211], [6.282, 3.831, 24.114], [4.868, 2.086, 23.63], [2.07, 3.64, 20.435], [0.768, 9.105, 19.967], [2.473, 7.33, 25.636], [9.751, 9.135, 21.38], [2.146, 5.581, 23.824], [2.479, 1.992, 16.319], [4.486, 9.326, 17.588], [3.77, 6.403, 13.822], [7.699, 7.167, 18.923], [2.177, 10.68, 18.163], [9.915, 1.395, 17.19], [10.308, 9.459, 15.147], [2.384, 7.485, 18.341], [0.072, 9.64, 17.565], [0.202, 5.578, 16.809], [9.159, 6.996, 14.987], [8.519, 2.093, 19.997], [8.642, 0.266, 21.788], [5.335, 4.537, 16.907], [7.875, 1.81, 16.04], [5.452, 9.883, 11.838], [8.056, 2.204, 12.242], [8.604, 6.299, 10.232], [7.921, 3.578, 14.233], [0.33, 3.96, 14.298], [9.999, 3.542, 18.204]]}, "run_times": ["melt and quench of 2 cells with the learned potential PET-MAD, 64 runs (165 atoms): 2,137 to 5,387 s each on 4 vCPUs (AMD EPYC, Intel Xeon).", "r²SCAN relaxation, 121 runs (165 atoms): 129 to 1,321 s each on 16 vCPUs (AMD EPYC, Intel Xeon).", "HSE06 single point, 4 runs (165 atoms): 450 to 978 s each on 16 vCPUs (AMD EPYC, Intel Xeon)."]}